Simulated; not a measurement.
{"formula": "Nb3Se2S4", "space_group": "P3m1", "property": "electric field gradients and quadrupole couplings", "method": {"name": "r²SCAN+rVV10", "program": "dft", "known_error": "In our tests on 74 crystals, none a known magnet or with a U, 83 quadrupole couplings lay typically 10% from the measured ones, but small ones can be far off, and in four salts with nearly degenerate d orbitals Fe's Mössbauer splittings were mostly 1.6 to 3 times too large."}, "notes": ["The gradients are for atoms at rest. Vzz is the tensor's principal value of largest size. A coupling is the size of eQVzz/h, for the isotope's tabulated quadrupole moment Q (Stone, IAEA, INDC(NDS)-0833, 2021). A site's number counts its element's sites in the structure's order.", "The gradients are those of the magnetic state, whose order, uneven filling of the orbitals or slight distortion can give a site a gradient or an asymmetry that the structure's symmetry forbids. Where it makes a site's atoms differ, the largest is given. An NQR line leaves out the hyperfine field of that order, which would split it.", "The remaining notes are on the crystal's structure and ground state.", "r²SCAN+rVV10 can give a metal moments that are too large, or that the real one lacks, and can choose the wrong order."], "caution": "The crystal's structure or ground state is in some doubt; see the notes after the results.", "values": {"sites": {"Nb1": {"Vzz_1e21_V_per_m2": -7.88, "asymmetry": 0.0, "Vzz_axis": "along c", "isotope": "93Nb", "quadrupole_coupling_size_MHz": 61.0, "highest_NQR_line_MHz": 10.2}, "Nb2": {"Vzz_1e21_V_per_m2": -7.43, "asymmetry": 0.0, "Vzz_axis": "along c", "isotope": "93Nb", "quadrupole_coupling_size_MHz": 57.5, "highest_NQR_line_MHz": 9.58}, "Nb3": {"Vzz_1e21_V_per_m2": -7.47, "asymmetry": 0.0, "Vzz_axis": "along c", "isotope": "93Nb", "quadrupole_coupling_size_MHz": 57.8, "highest_NQR_line_MHz": 9.63}, "Se1": {"Vzz_1e21_V_per_m2": -5.28, "asymmetry": 0.0}, "Se2": {"Vzz_1e21_V_per_m2": -5.09, "asymmetry": 0.0}, "S1": {"Vzz_1e21_V_per_m2": -3.73, "asymmetry": 0.0, "isotope": "33S", "quadrupole_coupling_size_MHz": 6.25, "highest_NQR_line_MHz": 3.13}, "S2": {"Vzz_1e21_V_per_m2": -3.71, "asymmetry": 0.0, "isotope": "33S", "quadrupole_coupling_size_MHz": 6.22, "highest_NQR_line_MHz": 3.11}, "S3": {"Vzz_1e21_V_per_m2": -3.86, "asymmetry": 0.0, "isotope": "33S", "quadrupole_coupling_size_MHz": 6.47, "highest_NQR_line_MHz": 3.24}, "S4": {"Vzz_1e21_V_per_m2": -3.78, "asymmetry": 0.0, "isotope": "33S", "quadrupole_coupling_size_MHz": 6.34, "highest_NQR_line_MHz": 3.17}}}, "structure": {"cell": {"a": 3.384, "c": 19.312}, "sites": [["Nb", "1a", 0, 0, 0], ["Nb", "1a", 0, 0, 0.3546], ["Nb", "1b", "1/3", "2/3", 0.6712], ["Se", "1b", "1/3", "2/3", 0.0879], ["Se", "1b", "1/3", "2/3", 0.9121], ["S", "1a", 0, 0, 0.5912], ["S", "1a", 0, 0, 0.7515], ["S", "1b", "1/3", "2/3", 0.2744], ["S", "1b", "1/3", "2/3", 0.4346]], "relaxed_in": "r²SCAN+rVV10", "starting_structure": "a calculated one from the Alexandria database"}, "ground_state": {"method": "r²SCAN+rVV10", "program": "dft", "energy_above_hull_meV_per_atom": 31, "magnetic_order": "ferromagnetic", "kind_of_order_is_decided_in_this_method": false}, "notes_on_the_results": {"notes": ["By Löwdin's projections, Nb1's d orbitals hold 4.11 electrons, and dxy + dx²−y² − (dxz + dyz)/2 − dz² is −0.01, with z along the axis of Vzz; Nb2's d orbitals hold 3.96 electrons, and dxy + dx²−y² − (dxz + dyz)/2 − dz² is +0.02, with z along the axis of Vzz; Nb3's d orbitals hold 3.96 electrons, and dxy + dx²−y² − (dxz + dyz)/2 − dz² is +0.01, with z along the axis of Vzz. These counts move charge from anions to cations, so they compare only between sites with like neighbours, and to about 0.03 electron. A positive imbalance makes Vzz more positive, but uneven p orbitals, which aren't counted, often outweigh it.", "At Se1, Se2, S1, S2, S3 and S4, a coarser mesh of k-points may change the gradient by up to a quarter, or by 0.04 × 10²¹ V/m² where it is small.", "The remaining notes are on the crystal's structure and ground state.", "The magnetic order is undecided, since the lowest states are too close to rank with confidence."]}, "run_times": {"this_property": ["r²SCAN+rVV10 single point with electric field gradients, 2 runs (9 atoms, spin-polarised): 70 s (1,444 k-points) and 1.7 min (2,304 k-points) on 16 vCPUs (AMD EPYC).", "r²SCAN+rVV10 single point (9 atoms, 450 k-points, spin-polarised): 53 s on 16 vCPUs (AMD EPYC).", "Together these used 60 vCPU-minutes."]}}